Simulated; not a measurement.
{"formula": "Cu2HgSnTeS3", "space_group": "Cm", "property": "Seebeck coefficient against doping and temperature", "of": {"carriers": "electrons"}, "method": {"name": "Boltzmann equation at a constant relaxation time, on HSE06's bands with spin–orbit coupling, as our own script fitted them to its levels and r²SCAN's", "program": "The DFT code and BoltzTraP2 26.3.1", "known_error": "In our tests on five undoped semimetals at 300 K, it had the wrong sign in two, and missed the measured coefficients by 8 to 79 μV/K, while it gave another, Fe₂VAl, a false gap of about 1 eV. In later tests with the DFT code on ScAs and WSi₂, whose bands overlap by over 1 eV, it had the right signs, and missed their small coefficients by up to 7 μV/K. In our tests on 16 doped crystals with gaps under 1 eV in r²SCAN, it missed 66 measured coefficients by 20 μV/K in the median, and nine in ten by under 70."}, "notes": ["BoltzTraP2 interpolated the bands from 425 k-points that symmetry leaves distinct, and misses further points near the edges by about 6 meV.", "The undoped values hang on the gap, and the coefficient above all on the assumption that electrons and holes have the same relaxation time. At 300 and 600 K they hold only for a perfect crystal, since a real one's defects can outnumber so few carriers. At 300 K the coefficient can be tens of μV/K off, since the sums count no state over 18 kT from the Fermi level.", "Each mass is that of one parabolic band with as many electrons and the same conductivity or Seebeck coefficient. Those are of the electrons alone, and count the undoped crystal's own among them.", "The values without an axis are for grains of all orientations side by side. In so low a symmetry the axes are the conductivity's principal ones, which are found anew at each doping and temperature.", "While one sign of carrier conducts, the coefficient depends on how the relaxation time changes with energy, and not on its length. The second set of values has scattering in proportion to the density of states, which in doped crystals missed measurements by more, nearly always falling short, and sometimes had the wrong sign.", "Doping only moves the Fermi level in the static crystal's bands, which is crude at 10²¹ per cm³. Phonon drag and polarons are left out, and whether the crystal can be so doped or so heated isn't calculated.", "The remaining notes are on the crystal's structure and ground state.", "r²SCAN puts Cu's and Ag's filled d levels too high, so such a compound's gap is typically 0.6 to 1.1 eV too narrow, and can close."], "caution": "Some of these results are doubtful; see the notes after them.", "structure": {"cell": {"a": 8.133, "b": 8.127, "c": 6.918, "beta": 125.11}, "sites": [["Cu", "4b", 0, 0.2234, 0], ["Hg", "2a", 0.4889, 0, 0.4655], ["Sn", "2a", 0.9668, 0, 0.4674], ["Te", "2a", 0.3774, 0, 0.7744], ["S", "2a", 0.8794, 0, 0.7538], ["S", "4b", 0.3453, 0.2612, 0.1969]], "relaxed_in": "r²SCAN", "starting_structure": "a calculated one from the Open Quantum Materials Database"}, "values": {"net_doping_per_cm3": [1e+18, 1e+19, 1e+20, 1e+21], "seebeck_coefficient_microvolt_per_K": {"300 K": [-208, -70, -40, null], "600 K": [-302, -138, -75, null], "900 K": [-260, -202, -108, null]}, "seebeck_coefficient_with_scattering_by_density_of_states_microvolt_per_K": {"300 K": [-156, -29, -3, null], "600 K": [-235, -68, 2, null], "900 K": [-245, -108, -4, null]}, "seebeck_coefficient_by_axis_microvolt_per_K": {"best conducting": {"300 K": [-203, -69, -42, null], "600 K": [-298, -137, -80, null], "900 K": [-213, -200, -115, null]}, "second": {"300 K": [-214, -70, -39, null], "600 K": [-303, -140, -74, null], "900 K": [-275, -205, -107, null]}, "third": {"300 K": [-209, -71, -37, null], "600 K": [-304, -139, -70, null], "900 K": [-302, -201, -102, null]}}, "conductivity_over_relaxation_time_1e18_per_ohm_m_s": {"300 K": [0.24, 2.0, 12, null], "600 K": [0.21, 1.8, 11, null], "900 K": [0.32, 1.6, 11, null]}, "conductivity_over_relaxation_time_by_axis_1e18_per_ohm_m_s": {"best conducting": {"300 K": [0.27, 2.2, 13, null], "600 K": [0.23, 2.0, 12, null], "900 K": [0.34, 1.7, 12, null]}, "second": {"300 K": [0.23, 2.1, 12, null], "600 K": [0.21, 1.9, 12, null], "900 K": [0.34, 1.7, 12, null]}, "third": {"300 K": [0.21, 1.8, 10, null], "600 K": [0.19, 1.7, 9.9, null], "900 K": [0.27, 1.5, 9.3, null]}}, "undoped_seebeck_coefficient_microvolt_per_K": {"300 K": -566, "600 K": -300, "900 K": -202}, "undoped_seebeck_coefficient_with_scattering_by_density_of_states_microvolt_per_K": {"300 K": -839, "600 K": -431, "900 K": -278}, "undoped_seebeck_coefficient_by_axis_microvolt_per_K": {"best conducting": {"300 K": -282, "600 K": -165, "900 K": -108}, "second": {"300 K": -683, "600 K": -346, "900 K": -235}, "third": {"300 K": -825, "600 K": -431, "900 K": -292}}, "undoped_conductivity_over_relaxation_time_1e18_per_ohm_m_s": {"300 K": 4.6e-05, "600 K": 0.022, "900 K": 0.23}, "undoped_conductivity_over_relaxation_time_by_axis_1e18_per_ohm_m_s": {"best conducting": {"300 K": 5.3e-05, "600 K": 0.025, "900 K": 0.26}, "second": {"300 K": 5e-05, "600 K": 0.023, "900 K": 0.24}, "third": {"300 K": 3.6e-05, "600 K": 0.018, "900 K": 0.18}}, "undoped_carriers_of_each_sign_per_cm3": {"300 K": 160000000000000.0, "600 K": 8.7e+16, "900 K": 1.1e+18}, "fermi_level_above_the_conduction_band_bottom_eV": {"300 K": [0.01, 0.14, 0.41, null], "600 K": [-0.05, 0.11, 0.39, null], "900 K": [-0.1, 0.07, 0.37, null]}, "conductivity_mass_in_electron_masses": {"300 K": [0.12, 0.14, 0.24, null], "600 K": [0.13, 0.15, 0.25, null], "900 K": [0.16, 0.18, 0.26, null]}, "seebeck_mass_in_electron_masses": {"300 K": [0.1, 0.11, 0.29, null], "600 K": [0.11, 0.13, 0.28, null], "900 K": [0.14, 0.15, 0.28, null]}, "highest_power_factor_over_relaxation_time_1e10_W_per_m_K2_s": {"300 K": 1.9, "600 K": 6.7, "900 K": 14}, "doping_at_that_power_factor_per_cm3": {"300 K": 1e+20, "600 K": 2e+20, "900 K": 2e+20}, "seebeck_coefficient_at_that_power_factor_microvolt_per_K": {"300 K": -38, "600 K": -63, "900 K": -86}, "with_a_coefficient_of_at_least_100_microvolt_per_K": {"highest_power_factor_over_relaxation_time_1e10_W_per_m_K2_s": {"300 K": 1.2, "600 K": 4.1, "900 K": 13}, "doping_at_that_power_factor_per_cm3": {"300 K": 3e+18, "600 K": 3e+19, "900 K": 1e+20}, "seebeck_coefficient_at_that_power_factor_microvolt_per_K": {"300 K": -133, "600 K": -100, "900 K": -101}}, "gap_of_these_bands_eV": 0.51}, "ground_state": {"method": "r²SCAN", "program": "dft", "energy_above_hull_meV_per_atom": 70, "magnetic_order": "none"}, "notes_on_the_results": {"notes": ["The bands are r²SCAN's, corrected by a fit to HSE06's own levels at 70 k-points. Near the edges the fit misses a point that is left out of it by about 14 meV, on average.", "The bands have a gap of 0.51 eV, against a gap of 0.02 eV in r²SCAN with spin–orbit coupling. HSE06 was made self-consistent on a thin k-mesh, which can widen a narrow gap by about 0.05 eV.", "Within 0.3 eV of their bottom, the conduction bands have minima at Γ (one valley) and at the zone-boundary point k = (0, 1, 0) (one valley, 0.30 eV higher). Here k is in the reciprocal axes of the conventional cell. Near the valence band's top the fit misses one of HSE06's own levels by 38 meV. Valleys with a barrier of under 15 meV between them count as one.", "If the real crystal has a gap, even HSE06 may leave it too narrow or closed, since the structure was relaxed without one, which can move the bonds that set it.", "The undoped crystal's own electrons and holes change the coefficient by 10 μV/K or more up to 10¹⁸ per cm³ at 900 K, and the second set's often at heavier doping and lower temperature too. Those values hang on the gap, and on giving electrons and holes the same relaxation time.", "A null Seebeck coefficient at one doping is where the Fermi level would lie over 0.5 eV beyond the gap, which wasn't calculated.", "The highest power factor is sought among the dopings of 10¹⁷ to 10²¹ per cm³ that give the coefficient the carriers' own sign, and leave the Fermi level within 0.5 eV of the gap. At 900 K it is still rising at one of those limits. At 300, 600 and 900 K its coefficient is under 100 μV/K in size, so the carriers' own conduction of heat would leave a poor thermoelectric."]}, "run_times": {"this_property": ["r²SCAN+SOC single point with band energies, 9 runs (8 atoms, 294 k-points): from 26 s (bands at 8 k-points) to 58 s (bands at 99 k-points) on 16 vCPUs, summing to 6.1 min.", "Gaussian-process model of a hybrid's correction to the bands, 4 runs: 2 to 3 s each on 4 vCPUs (AMD EPYC), summing to 10 s.", "HSE06+SOC single point with band energies, 3 runs (8 atoms, 16 k-points, light settings): from 2.2 min to 2.3 min (both of those: bands at 19 k-points) on 16 vCPUs (AMD EPYC), summing to 6.8 min.", "BoltzTraP2, band interpolation and Boltzmann transport (8 atoms, 10 bands, 425 irreducible k-points): 19 s on 4 vCPUs (AMD EPYC).", "BoltzTraP2, band interpolation and search for valleys (8 atoms, 10 bands, 425 irreducible k-points): 17 s on 4 vCPUs (AMD EPYC).", "Together these used 3.5 vCPU-hours."]}}